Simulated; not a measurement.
{"series": "on bare RuO₂(110): HY dissociates at a bond to H", "what_changes": "the molecule HY", "about": "These values are gathered from the members' own records, and the series may have further members that aren't given here. A pair of members is compared in the methods that have both. The methods disagree on it if two put it in opposite orders, each by more than any stated margin, and it's otherwise too close to tell if one is within that margin. Signs are counted likewise. A percentage is null where the mean size is within the margin. Agreement between methods doesn't show that they're right.", "quantities": [{"quantity": "the barrier from the lowest earlier minimum on the surface to the saddle, in eV", "methods_and_checks": ["Plane-wave PAW DFT on slabs in the DFT code, with no zero-point terms. A learned potential proposed the structures, r²SCAN+rVV10 converged them, and any other method is a single point on those. This sort of step missed our check against measurements. Against 10 barriers from the gas to the dissociation of H₂, CH₄ and NH₃ on elemental metals, derived from experiments, r²SCAN+rVV10 was off by 0.34 eV on average (55% of their mean size), and too low in 9. Of 24 differences over 0.3 eV between those cases, r²SCAN+rVV10 had the right sign in 24, and was off by 0.26 eV (35%) on average. Most of the references are for a rigid face, where ours relaxes. That of H₂ on Ru is on the way in from the gas, where ours is a later saddle. No precursor was checked. The methods' agreement is therefore also counted without them."], "members": [{"member": "H₂", "note": "Its own record lists a doubt.", "r²SCAN+rVV10": 0.38, "rev-vdW-DF2": 0.35, "RPBE": 0.4}, {"member": "H₂O", "note": "Its own record lists a doubt.", "r²SCAN+rVV10": 0.12, "rev-vdW-DF2": 0.07, "RPBE": 0.14}, {"member": "H₂S", "note": "A path with no barrier was found."}, {"member": "MeOH", "note": "Its own record lists a doubt.", "r²SCAN+rVV10": 0.11, "rev-vdW-DF2": 0.06, "RPBE": 0.14}, {"member": "NH₃", "note": "Its own record lists a doubt.", "r²SCAN+rVV10": 0.6, "rev-vdW-DF2": 0.56, "RPBE": 0.64}, {"member": "N₂H₄", "note": "Its own record lists a doubt.", "r²SCAN+rVV10": 0.37, "rev-vdW-DF2": 0.31, "RPBE": 0.4}], "agreement": {"margin": 0.03, "rev-vdW-DF2 against r²SCAN+rVV10": {"on_each_member's_sign": {"agree": 5, "disagree": 0}, "on_each_pair's_order": {"agree": 8, "disagree": 0, "too_close_to_tell": 2}, "mean_difference": -0.046, "mean_absolute_difference_as_percent_of_the_mean_size": 14.6, "mean_absolute_difference_in_changes_between_members_as_percent_of_their_mean_size": 5.6}, "RPBE against r²SCAN+rVV10": {"on_each_member's_sign": {"agree": 5, "disagree": 0}, "on_each_pair's_order": {"agree": 8, "disagree": 0, "too_close_to_tell": 2}, "mean_difference": 0.028, "mean_absolute_difference_as_percent_of_the_mean_size": 8.9, "mean_absolute_difference_in_changes_between_members_as_percent_of_their_mean_size": 4.0}}}, {"quantity": "the largest rise on the whole way from the reactants to the products, any desorption included, in eV", "methods_and_checks": ["Plane-wave PAW DFT on slabs in the DFT code, with no zero-point terms. A learned potential proposed the structures, r²SCAN+rVV10 converged them, and any other method is a single point on those. This sort of step missed our check against measurements. Against 10 barriers from the gas to the dissociation of H₂, CH₄ and NH₃ on elemental metals, derived from experiments, r²SCAN+rVV10 was off by 0.34 eV on average (55% of their mean size), and too low in 9. Of 24 differences over 0.3 eV between those cases, r²SCAN+rVV10 had the right sign in 24, and was off by 0.26 eV (35%) on average. Most of the references are for a rigid face, where ours relaxes. That of H₂ on Ru is on the way in from the gas, where ours is a later saddle. No precursor was checked. The methods' agreement is therefore also counted without them."], "members": [{"member": "H₂", "note": "Its own record lists a doubt.", "r²SCAN+rVV10": 0.38, "rev-vdW-DF2": 0.35, "RPBE": 0.4}, {"member": "H₂O", "note": "Its own record lists a doubt.", "r²SCAN+rVV10": 0.12, "rev-vdW-DF2": 0.07, "RPBE": 0.14}, {"member": "H₂S", "note": "No saddle was found. Its own record lists a doubt.", "r²SCAN+rVV10": 0.0}, {"member": "MeOH", "note": "Its own record lists a doubt.", "r²SCAN+rVV10": 0.11, "rev-vdW-DF2": 0.06, "RPBE": 0.14}, {"member": "NH₃", "note": "Its own record lists a doubt.", "r²SCAN+rVV10": 0.6, "rev-vdW-DF2": 0.56, "RPBE": 0.64}, {"member": "N₂H₄", "note": "Its own record lists a doubt.", "r²SCAN+rVV10": 0.37, "rev-vdW-DF2": 0.31, "RPBE": 0.4}], "agreement": {"margin": 0.03, "rev-vdW-DF2 against r²SCAN+rVV10": {"on_each_member's_sign": {"agree": 5, "disagree": 0}, "on_each_pair's_order": {"agree": 8, "disagree": 0, "too_close_to_tell": 2}, "mean_difference": -0.046, "mean_absolute_difference_as_percent_of_the_mean_size": 14.6, "mean_absolute_difference_in_changes_between_members_as_percent_of_their_mean_size": 5.6}, "RPBE against r²SCAN+rVV10": {"on_each_member's_sign": {"agree": 5, "disagree": 0}, "on_each_pair's_order": {"agree": 8, "disagree": 0, "too_close_to_tell": 2}, "mean_difference": 0.028, "mean_absolute_difference_as_percent_of_the_mean_size": 8.9, "mean_absolute_difference_in_changes_between_members_as_percent_of_their_mean_size": 4.0}}}, {"quantity": "the saddle's energy from the gas, in eV", "methods_and_checks": ["Plane-wave PAW DFT on slabs in the DFT code, with no zero-point terms. A learned potential proposed the structures, r²SCAN+rVV10 converged them, and any other method is a single point on those. This sort of step missed our check against measurements. Against 10 barriers from the gas to the dissociation of H₂, CH₄ and NH₃ on elemental metals, derived from experiments, r²SCAN+rVV10 was off by 0.34 eV on average (55% of their mean size), and too low in 9. Of 24 differences over 0.3 eV between those cases, r²SCAN+rVV10 had the right sign in 24, and was off by 0.26 eV (35%) on average. Most of the references are for a rigid face, where ours relaxes. That of H₂ on Ru is on the way in from the gas, where ours is a later saddle. No precursor was checked. The methods' agreement is therefore also counted without them."], "members": [{"member": "H₂", "note": "Its own record lists a doubt.", "r²SCAN+rVV10": -0.12, "rev-vdW-DF2": -0.16, "RPBE": 0.22}, {"member": "H₂O", "note": "Its own record lists a doubt.", "r²SCAN+rVV10": -1.3, "rev-vdW-DF2": -1.2, "RPBE": -0.53}, {"member": "H₂S", "note": "A path with no barrier was found."}, {"member": "MeOH", "note": "Its own record lists a doubt.", "r²SCAN+rVV10": -1.59, "rev-vdW-DF2": -1.47, "RPBE": -0.54}, {"member": "NH₃", "note": "Its own record lists a doubt.", "r²SCAN+rVV10": -1.34, "rev-vdW-DF2": -1.25, "RPBE": -0.53}, {"member": "N₂H₄", "note": "Its own record lists a doubt.", "r²SCAN+rVV10": -2.2, "rev-vdW-DF2": -2.13, "RPBE": -0.94}], "agreement": {"margin": 0.03, "rev-vdW-DF2 against r²SCAN+rVV10": {"on_each_member's_sign": {"agree": 5, "disagree": 0}, "on_each_pair's_order": {"agree": 10, "disagree": 0}, "mean_difference": 0.068, "mean_absolute_difference_as_percent_of_the_mean_size": 6.4, "mean_absolute_difference_in_changes_between_members_as_percent_of_their_mean_size": 7.9}, "RPBE against r²SCAN+rVV10": {"on_each_member's_sign": {"agree": 4, "disagree": 1}, "on_each_pair's_order": {"agree": 7, "disagree": 0, "too_close_to_tell": 3}, "mean_difference": 0.846, "mean_absolute_difference_as_percent_of_the_mean_size": 64.6, "mean_absolute_difference_in_changes_between_members_as_percent_of_their_mean_size": 47.6}}}, {"quantity": "the adsorption energy, in eV", "methods_and_checks": ["Plane-wave PAW DFT on slabs in the DFT code, with no zero-point terms. A learned potential proposed the structures, r²SCAN+rVV10 converged them, and any other method is a single point on those. This sort of step missed our check against measurements. Against 10 barriers from the gas to the dissociation of H₂, CH₄ and NH₃ on elemental metals, derived from experiments, r²SCAN+rVV10 was off by 0.34 eV on average (55% of their mean size), and too low in 9. Of 24 differences over 0.3 eV between those cases, r²SCAN+rVV10 had the right sign in 24, and was off by 0.26 eV (35%) on average. Most of the references are for a rigid face, where ours relaxes. That of H₂ on Ru is on the way in from the gas, where ours is a later saddle. No precursor was checked. The methods' agreement is therefore also counted without them."], "members": [{"member": "H₂", "note": "Its own record lists a doubt.", "r²SCAN+rVV10": -0.5, "rev-vdW-DF2": -0.5, "RPBE": -0.17}, {"member": "H₂O", "note": "Its own record lists a doubt.", "r²SCAN+rVV10": -1.42, "rev-vdW-DF2": -1.27, "RPBE": -0.67}, {"member": "H₂S", "note": "Its own record lists a doubt.", "r²SCAN+rVV10": -1.39, "rev-vdW-DF2": -1.35, "RPBE": -0.62}, {"member": "MeOH", "note": "Its own record lists a doubt.", "r²SCAN+rVV10": -1.69, "rev-vdW-DF2": -1.53, "RPBE": -0.68}, {"member": "NH₃", "note": "Its own record lists a doubt.", "r²SCAN+rVV10": -1.94, "rev-vdW-DF2": -1.81, "RPBE": -1.17}, {"member": "N₂H₄", "note": "Its own record lists a doubt.", "r²SCAN+rVV10": -2.57, "rev-vdW-DF2": -2.45, "RPBE": -1.34}], "agreement": {"margin": 0.03, "rev-vdW-DF2 against r²SCAN+rVV10": {"on_each_member's_sign": {"agree": 6, "disagree": 0}, "on_each_pair's_order": {"agree": 14, "disagree": 0, "too_close_to_tell": 1}, "mean_difference": 0.1, "mean_absolute_difference_as_percent_of_the_mean_size": 6.3, "mean_absolute_difference_in_changes_between_members_as_percent_of_their_mean_size": 9.3}, "RPBE against r²SCAN+rVV10": {"on_each_member's_sign": {"agree": 6, "disagree": 0}, "on_each_pair's_order": {"agree": 13, "disagree": 0, "too_close_to_tell": 2}, "mean_difference": 0.81, "mean_absolute_difference_as_percent_of_the_mean_size": 51.1, "mean_absolute_difference_in_changes_between_members_as_percent_of_their_mean_size": 43.0}}}, {"quantity": "the reaction energy, in eV", "methods_and_checks": ["Plane-wave PAW DFT on slabs in the DFT code, with no zero-point terms. A learned potential proposed the structures, r²SCAN+rVV10 converged them, and any other method is a single point on those. This sort of step missed our check against measurements. Against 10 barriers from the gas to the dissociation of H₂, CH₄ and NH₃ on elemental metals, derived from experiments, r²SCAN+rVV10 was off by 0.34 eV on average (55% of their mean size), and too low in 9. Of 24 differences over 0.3 eV between those cases, r²SCAN+rVV10 had the right sign in 24, and was off by 0.26 eV (35%) on average. Most of the references are for a rigid face, where ours relaxes. That of H₂ on Ru is on the way in from the gas, where ours is a later saddle. No precursor was checked. The methods' agreement is therefore also counted without them."], "members": [{"member": "H₂", "r²SCAN+rVV10": -2.3, "rev-vdW-DF2": -1.87, "RPBE": -1.6}, {"member": "H₂O", "note": "Its own record lists a doubt.", "r²SCAN+rVV10": -1.55, "rev-vdW-DF2": -1.3, "RPBE": -0.7}, {"member": "H₂S", "note": "Its own record lists a doubt.", "r²SCAN+rVV10": -2.0, "rev-vdW-DF2": -1.87, "RPBE": -1.15}, {"member": "MeOH", "note": "Its own record lists a doubt.", "r²SCAN+rVV10": -1.88, "rev-vdW-DF2": -1.67, "RPBE": -0.76}, {"member": "NH₃", "note": "Its own record lists a doubt.", "r²SCAN+rVV10": -1.39, "rev-vdW-DF2": -1.27, "RPBE": -0.58}, {"member": "N₂H₄", "note": "Its own record lists a doubt.", "r²SCAN+rVV10": -2.52, "rev-vdW-DF2": -2.29, "RPBE": -1.18}], "agreement": {"margin": 0.03, "rev-vdW-DF2 against r²SCAN+rVV10": {"on_each_member's_sign": {"agree": 6, "disagree": 0}, "on_each_pair's_order": {"agree": 13, "disagree": 0, "too_close_to_tell": 2}, "mean_difference": 0.228, "mean_absolute_difference_as_percent_of_the_mean_size": 11.8, "mean_absolute_difference_in_changes_between_members_as_percent_of_their_mean_size": 24.1}, "RPBE against r²SCAN+rVV10": {"on_each_member's_sign": {"agree": 6, "disagree": 0}, "on_each_pair's_order": {"agree": 13, "disagree": 1, "too_close_to_tell": 1}, "mean_difference": 0.945, "mean_absolute_difference_as_percent_of_the_mean_size": 48.7, "mean_absolute_difference_in_changes_between_members_as_percent_of_their_mean_size": 51.5}}}]}